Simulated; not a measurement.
{"formula": "Ba3Er2P4S16", "space_group": "Pbcn", "property": "relaxed structure and ground state", "method": {"name": "vdW-DF3-opt2", "program": "VASP 6.6.1", "in_general": "The crystal is relaxed with density functional theory in VASP, a plane-wave PAW code, using vdW-DF3-opt2, a nonlocal van der Waals functional, with spin. DFT starts from a learned potential's guess (PET-MAD or PET-OMat) where that lies near the starting structure, and from the starting structure too where the guess goes far. A few collinear magnetic orders are tried wherever a moment survives, and the relaxation keeps the starting symmetry unless such an order lowers it. All this is at 0 K, for perfectly ordered crystals, without zero-point energy, spin–orbit coupling or a Hubbard U. VASP gives the energies, forces and stresses, and our own optimiser moves the atoms and the cell, with the stress corrected for the finite cutoff.", "caveats": ["Holding 4f in the core can leave false steps in formation energy against La and Lu, which keep it in the valence. We haven't measured them in vdW-DF3-opt2. A frozen 4f shell overstates the lanthanides' contraction. In our r²SCAN tests against measured cells, insulators' volumes were typically 2% too large with Pr or Nd and 1 to 2% too small with Dy to Tm, against 0.5% too large with Y, La or Lu.", "Our PAW files hold the 4f electrons of Er in the core, as those of a trivalent ion, so its 4f moments and levels are left out unless a method treats that shell by name."]}, "notes": ["Er is calculated as trivalent, with its 4f electrons held in the core, so their moment and levels are left out.", "Holding 4f in the core can leave false steps in formation energy against La and Lu, which keep it in the valence. We haven't measured them in vdW-DF3-opt2. A frozen 4f shell overstates the lanthanides' contraction. In our r²SCAN tests against measured cells, insulators' volumes were typically 2% too large with Pr or Nd and 1 to 2% too small with Dy to Tm, against 0.5% too large with Y, La or Lu."], "structure": {"cell": {"a": 18.959, "b": 10.181, "c": 12.522}, "sites": [["Ba", "4c", 0, 0.1191, 0.25], ["Ba", "8d", 0.2278, 0.2146, 0.614], ["Er", "8d", 0.0737, 0.371, 0.8877], ["P", "8d", 0.1029, 0.4946, 0.1399], ["P", "8d", 0.1308, 0.0583, 0.9534], ["S", "8d", 0.0143, 0.3863, 0.0983], ["S", "8d", 0.0301, 0.119, 0.9157], ["S", "8d", 0.0685, 0.3169, 0.6703], ["S", "8d", 0.1467, 0.0665, 0.1178], ["S", "8d", 0.1499, 0.1241, 0.3952], ["S", "8d", 0.1531, 0.433, 0.2726], ["S", "8d", 0.1696, 0.4959, 0.5126], ["S", "8d", 0.193, 0.2073, 0.8873]], "relaxed_in": "vdW-DF3-opt2", "starting_structure": "a measured one from the Crystallography Open Database", "before_relaxation": {"space_group": "Pbcn", "cell": {"a": 19.078, "b": 10.241, "c": 12.568}, "sites": [["Ba", "4c", 0, 0.1194, 0.25], ["Ba", "8d", 0.2274, 0.2111, 0.6118], ["Er", "8d", 0.0734, 0.3715, 0.8872], ["P", "8d", 0.1023, 0.4947, 0.1401], ["P", "8d", 0.1311, 0.062, 0.9516], ["S", "8d", 0.0155, 0.3874, 0.0987], ["S", "8d", 0.0315, 0.1196, 0.9151], ["S", "8d", 0.0689, 0.3196, 0.6696], ["S", "8d", 0.1469, 0.0697, 0.1135], ["S", "8d", 0.15, 0.1176, 0.3943], ["S", "8d", 0.1518, 0.4326, 0.2702], ["S", "8d", 0.1676, 0.4948, 0.5137], ["S", "8d", 0.192, 0.2083, 0.8853]]}}, "values": {"volume_Å3_per_atom": 24.17, "density_g_per_cm3": 3.8, "formation_energy_eV_per_atom": -1.247, "band_gap_eV": 2.22, "least_direct_gap_eV": 2.23, "magnetic_order_without_4f_moments": "none"}, "measured": ["The calculation began from the structure of COD 4000671 (Klawitter et al., Chemistry of Materials, 2005, doi:10.1021/cm051860n)."], "notes_on_the_results": {"notes": ["Relaxed Ba₃Er₂P₄S₁₆: space group Pbcn, 100 atoms in the primitive cell, 24.17 Å³ per atom, 3.80 g/cm³", "Neighbours: Ba1 has 8 S at 3.24 to 3.37 Å [distorted BaS₈ cube]. Ba2 has 9 S at 3.22 to 3.49 Å. Er has 8 S at 2.72 to 2.99 Å. P1 and P2 have 4 S at 2.02 to 2.09 Å. S1 and S3 have 1 P at 2.06 to 2.08 Å, 2 Er at 2.78 to 2.99 Å and 1 Ba at 3.27 to 3.33 Å. S2 and S6 have 1 P at 2.02 to 2.06 Å, 1 Er at 2.72 to 2.89 Å and 1 Ba at 3.24 to 3.36 Å. S4 has 1 P at 2.08 Å and 3 Ba (1 at 3.25, 1 at 3.26 and 1 at 3.28 Å). S5 has 1 P at 2.03 Å and 2 Ba at 3.25 and 3.37 Å. S7 and S8 have 1 P at 2.04 to 2.09 Å, 1 Er at 2.75 to 2.81 Å and 2 Ba at 3.22 to 3.49 Å. The shortest Ba–P distance is 3.81 Å.", "Formation energy: −1.247 eV per atom, from bcc Ba (space group Im-3m), hcp Er (space group P6_3/mmc), black P (space group Cmce; measured enthalpies usually start from red P or else from white P, which lies higher) and orthorhombic S₈ (space group Fddd).", "Magnetism: no moments survive from a start with parallel spins. Er's 4f moment is left out, since its 4f electrons are held in the core.", "Band gap (vdW-DF3-opt2): 2.22 eV, indirect, from Γ to a point near k = (0.03, 0.27, 0.21). At their nearest, the two edges' k-points lie 0.20 Å⁻¹ apart. The least direct gap is 2.23 eV, at a point near k = (0, 0, 0.17). Here k is in the reciprocal axes of the conventional cell."]}, "run_times": {"this_calculation": ["The learned potential PET-OMat, first guess at the structure, which DFT may not use (100 atoms): 16 s on 4 vCPUs (AMD EPYC).", "VASP, vdW-DF3-opt2 single point, 2 runs (100 atoms): 24 min (4 k-points, spin-polarised, light settings) and 31 min (12 k-points) on 32 vCPUs (AMD EPYC).", "The learned potential PET-OMat, finite-difference Hessian to precondition DFT's relaxation (100 atoms): 37 s on 4 vCPUs (AMD EPYC).", "VASP, vdW-DF3-opt2 relaxation (100 atoms, 4 k-points, 5 steps): 2.2 h on 32 vCPUs (AMD EPYC).", "VASP, vdW-DF3-opt2 single point with band energies (100 atoms, 4 k-points, bands at 65 k-points): 4.4 h on 32 vCPUs (AMD EPYC).", "Together these used 240 vCPU-hours."]}}